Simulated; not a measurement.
{"formula": "Sc4Co3Au", "space_group": "P4/mmm", "property": "plasma frequency and Fermi velocity", "method": {"name": "r²SCAN", "program": "The DFT code and BoltzTraP2 26.3.1", "known_error": "In our tests on 28 metals, its plasma frequencies missed the measured ones by 13% in the median and were mostly too high, most of all in the magnets Fe and FeSn, at 1.7 and 2.6 times the measured."}, "notes": ["BoltzTraP2 interpolated the bands from 913 irreducible k-points. The sums over the Fermi surface are at 300 K, without spin–orbit coupling. The plasma frequency is Drude's, unscreened. All electrons are taken to have one mean free path λ, which isn't calculated. Correlations that make electrons heavier are left out.", "These are the figures of the magnetic order that is given, and can change much with that order.", "The remaining notes are on the crystal's structure and ground state.", "r²SCAN puts the magnetic metals Cr, Fe and Co too low in energy beside many of their compounds, so one that has been made can seem unstable, most of all where that element is among its competing phases.", "r²SCAN can give a metal moments that are too large, or that the real one lacks, and can choose the wrong order."], "values": {"plasma_frequency_eV": 4.42, "rms_fermi_velocity_1e5_m_per_s": 5.65, "resistivity_times_mean_free_path_1e-16_ohm_m2": 15.7, "lowest_plasma_frequency_eV": 4.4, "highest_plasma_frequency_eV": 4.47, "resistivity_times_mean_free_path_along_best_axis_1e-16_ohm_m2": 15.1, "resistivity_times_mean_free_path_along_worst_axis_1e-16_ohm_m2": 16.1, "spin_polarisation_of_current_percent": 94}, "structure": {"cell": {"a": 4.542, "c": 6.479}, "sites": [["Sc", "4i", 0, 0.5, 0.2369], ["Co", "1a", 0, 0, 0], ["Co", "1b", 0, 0, 0.5], ["Co", "1c", 0.5, 0.5, 0], ["Au", "1d", 0.5, 0.5, 0.5]], "relaxed_in": "r²SCAN", "starting_structure": "a calculated one from the Alexandria database"}, "ground_state": {"method": "r²SCAN", "program": "dft", "energy_above_hull_meV_per_atom": 6, "magnetic_order": "ferromagnetic"}, "notes_on_the_results": {"notes": ["The plasma frequency is 4.40 eV in the ab plane and 4.47 along c, with a root mean square of 4.42.", "The resistivity times λ is 16.1 × 10⁻¹⁶ Ω m² in the ab plane and 15.1 along c, with a harmonic mean of 15.7.", "The mean plasma frequency is 4.35 eV for the majority spin and 0.77 eV for the minority spin, which add in squares. In these sums the two spins have 0.30 and 0.10 states per eV and atom, with root-mean-square velocities of 6.41 and 1.99 × 10⁵ m/s. With one relaxation time, the current's spin polarisation is 94%, in favour of the majority spin."]}, "run_times": {"this_property": ["r²SCAN single point with band energies, 8 runs (8 atoms, 640 k-points, spin-polarised): from 11 s (bands at 63 k-points) to 28 s (bands at 456 k-points) on 16 vCPUs (AMD EPYC), summing to 2.5 min.", "BoltzTraP2, band interpolation and Boltzmann transport, 4 runs (8 atoms, 11 bands): from 10 s (144 irreducible k-points) to 15 s (913 irreducible k-points) on 4 vCPUs (AMD EPYC), summing to 46 s.", "Together these used 43 vCPU-minutes."]}}